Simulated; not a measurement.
{"material": "amorphous SiO₂/largely crystalline HfO₂ with an oxide layer of 75% Zr and 25% Ca", "family": "dipole layers between amorphous silica and largely crystalline hafnia", "design": {"dopant": "Zr", "codopant": "Ca", "share": 25}, "added_cations_1e14_per_cm2": {"Ca": 1.81, "Zr": 5.44}, "method": "Learned potentials made this structure. NEP89 quenched the two films, and PET-MAD relaxed them, and then, with every mass set to 25 u, melted the middle of the stack at 5000 K, held it at 3200 K for 4.5 ps, cooled it to 1400 K in 9 ps and then to 100 K, and relaxed it. r²SCAN at 500 eV (PAW, Γ point, dipole correction) then relaxed it for up to 12 steps, towards 0.12 eV/Å. Atoms tagged 0 stayed where the potentials put them, and those tagged 2 moved as one body. The undoped stacks' and crystalline oxides' values were calculated beforehand in the DFT code, with the same PAW files. A threshold shift is the vacuum step of a blank, which is the same stack with a layer of HfO₂, less this stack's.", "check_against_measurements": "This method missed its check: for six elements, differences between mean shifts were 0.32 V off, where 0.25 was allowed and predicting no change gives 0.44. That supports a large change's direction, and not its size. The other quantities are unchecked. No measured shift was compared for Ca. No measured shift was compared for Zr.", "limits": "There is no silicon channel, gate metal or fixed charge, and the layer was put at the interface by hand. The potentials have no explicit long-range electrostatics. PET-MAD's energies favour large dipoles more than r²SCAN's do, so it probably exaggerates differences between layers. The slab's free faces can set its gap. The melt's height is fixed by an assumed volume for each oxide, which the added thickness mostly repeats.", "note": "This is one small glass. Its step scatters from glass to glass by 0.6 to 1.2 V, depending on the layer, so only the mean of many is a prediction. A state's shares are as the DFT code divides it among the atoms, and another division would give other shares.", "zero_of_the_shifts": "The blank only adds HfO₂ to HfO₂, which should shift nothing, yet its vacuum step lies 0.26 ± 0.05 V from that of the stack with no layer, for an unknown cause. So the zero of these shifts is unsure by about that much, and those from the blank were mostly more negative than the measured ones.", "threshold_shift_of_all_cells_V": {"mean": -0.308, "standard_error": 0.065, "cells": 126, "mean_from_the_stack_with_no_layer": -0.053}, "r2SCAN": {"vacuum_step_hafnia_less_silica_eV": -1.292, "slab_gap_eV": 4.49, "highest_filled_state_shares": {"O": 0.95, "Si": 0.0, "Hf": 0.04, "Zr": 0.0, "Ca": 0.0}, "lowest_empty_state_shares": {"O": 0.39, "Si": 0.0, "Hf": 0.6, "Zr": 0.01, "Ca": 0.0}, "threshold_shift_V": -0.352, "largest_force_left_eV_per_angstrom": 0.071, "dopants": {"Ca": {"effective_coordination_number": 5.74, "oxygen_bond_angstrom": 2.464, "share_of_its_oxygens_on_Si": 0.5, "share_of_its_oxygens_on_Hf": 0.58}, "Zr": {"effective_coordination_number": 5.1, "oxygen_bond_angstrom": 2.075, "share_of_its_oxygens_on_Si": 0.31, "share_of_its_oxygens_on_Hf": 0.65}}, "Si_O_Si_bridges": 43, "oxygens_on_one_Si": 10, "O_O_bonds": 0}, "structure_from_the_learned_potentials": {"cell_angstrom": [10.5, 10.5, 29.0], "elements": "O O O O O O Si Si Si O O O Si O Si Si Si Si O O O O O Si O O O Si O O Si O O O Si O O O Si O O Si O O O O O Si Si O Si O O O O O Si O O Si O Si O Si Si Si O O Si O O O O Hf Hf O Hf Hf O O Hf O O O Hf O O O O O O O Hf O Hf O O O O O Hf Hf O O O Hf Hf Hf O Hf O Hf O O O Hf O Hf O O O O O Hf O O O O O Hf O O Hf O Hf O O O Hf O O Hf Hf O O O O Zr O O Zr O O Zr O O O O O Zr O Ca O Zr Ca Zr", "tags": "1100110000001101000110000111010110110110110000010000101110000101010101111222211212222121212221212122212221121111211212122121111222121111111122121111111111111111111111", "positions_angstrom": [[9.677, 5.439, 12.754], [3.446, 5.289, 10.562], [2.245, 6.961, 5.944], [9.739, 0.756, 5.157], [1.576, 1.033, 11.111], [5.055, 1.032, 12.675], [4.377, 3.445, 6.725], [8.325, 4.834, 6.506], [2.793, 5.748, 6.872], [3.972, 4.904, 6.093], [1.731, 2.239, 8.795], [9.006, 8.667, 5.485], [6.182, 8.42, 13.599], [5.724, 8.991, 15.082], [6.05, 4.673, 8.733], [6.278, 0.419, 11.845], [5.438, 9.182, 6.561], [8.047, 7.608, 6.282], [8.058, 1.578, 6.928], [3.163, 2.864, 10.988], [3.822, 7.846, 10.397], [2.16, 9.079, 7.694], [0.265, 2.458, 6.734], [9.608, 6.411, 8.516], [4.755, 3.789, 8.285], [6.84, 3.751, 9.799], [2.449, 6.836, 12.458], [1.027, 10.014, 11.333], [3.973, 8.956, 5.886], [9.046, 3.52, 11.112], [6.451, 1.424, 6.806], [7.409, 1.491, 11.324], [7.166, 4.508, 14.828], [10.213, 9.863, 7.364], [9.913, 4.902, 11.246], [0.958, 4.498, 10.937], [1.187, 9.284, 5.287], [5.609, 6.083, 9.369], [6.674, 3.244, 13.962], [9.506, 5.06, 7.618], [9.463, 5.978, 10.078], [2.498, 4.324, 11.419], [5.422, 9.258, 8.204], [1.712, 4.614, 7.344], [3.032, 2.526, 6.611], [6.487, 8.022, 6.155], [5.645, 2.652, 6.094], [4.039, 6.452, 9.631], [9.346, 2.083, 6.068], [3.34, 6.514, 8.185], [2.411, 8.58, 6.158], [6.914, 4.845, 7.352], [4.79, 8.244, 12.757], [8.411, 7.38, 7.891], [0.626, 9.42, 9.87], [10.289, 10.176, 12.353], [2.593, 1.686, 10.028], [0.404, 7.352, 8.288], [8.251, 6.157, 5.568], [1.647, 2.975, 7.366], [6.047, 0.08, 6.002], [3.363, 8.041, 11.955], [5.942, 1.275, 8.338], [7.482, 3.12, 11.126], [10.173, 9.781, 5.743], [5.191, 0.068, 9.136], [8.738, 3.546, 5.584], [3.707, 0.637, 9.499], [0.667, 8.96, 8.308], [6.688, 3.715, 12.407], [2.369, 9.344, 11.996], [6.924, 9.847, 12.977], [0.256, 7.035, 14.661], [2.044, 4.522, 22.31], [9.041, 4.516, 22.317], [0.292, 0.38, 22.019], [0.297, 7.105, 23.412], [7.264, 8.346, 19.709], [5.512, 9.719, 20.197], [7.295, 5.631, 22.032], [5.581, 0.626, 14.78], [7.295, 0.382, 22.026], [5.546, 5.962, 23.843], [0.276, 3.102, 21.828], [3.793, 1.852, 23.412], [9.125, 4.478, 20.206], [2.042, 0.712, 23.829], [7.325, 9.928, 18.338], [5.541, 3.15, 23.796], [10.497, 9.455, 18.032], [2.052, 8.405, 23.775], [3.811, 8.354, 21.823], [0.288, 1.854, 23.411], [3.415, 7.138, 17.585], [3.802, 7.107, 23.411], [1.817, 1.8, 16.797], [9.048, 8.402, 23.789], [3.533, 1.325, 19.019], [2.048, 5.965, 23.835], [2.036, 3.152, 23.778], [5.547, 9.767, 22.307], [0.333, 8.085, 19.6], [9.044, 0.707, 23.836], [3.797, 0.382, 22.017], [5.552, 8.404, 23.786], [7.312, 3.569, 19.722], [5.431, 0.417, 18.511], [5.547, 4.516, 22.319], [2.013, 9.387, 19.902], [0.141, 3.083, 19.767], [2.035, 3.955, 20.104], [3.934, 3.195, 19.679], [5.539, 0.707, 23.834], [9.14, 9.54, 20.22], [2.059, 6.806, 19.723], [7.291, 1.853, 23.419], [3.96, 9.566, 17.902], [9.043, 9.766, 22.31], [0.582, 1.233, 19.181], [9.05, 5.96, 23.84], [3.801, 3.103, 21.83], [3.706, 0.133, 14.943], [3.799, 5.629, 22.027], [10.411, 8.333, 16.164], [5.805, 1.128, 16.659], [5.517, 4.396, 20.282], [0.282, 4.218, 18.089], [9.035, 3.15, 23.794], [7.289, 3.1, 21.834], [2.045, 9.771, 22.303], [0.467, 6.896, 17.714], [0.294, 5.628, 22.026], [3.75, 8.028, 19.473], [3.799, 4.263, 18.015], [9.133, 0.461, 18.522], [8.694, 2.028, 19.669], [5.229, 2.792, 14.6], [7.485, 4.542, 17.978], [2.206, 5.535, 17.886], [9.563, 4.657, 15.848], [0.291, 8.353, 21.826], [7.3, 7.107, 23.418], [9.18, 5.625, 17.703], [7.301, 8.351, 21.828], [9.441, 1.711, 16.964], [1.848, 4.809, 15.979], [0.236, 1.99, 14.316], [0.282, 2.942, 16.164], [8.854, 7.128, 19.217], [7.247, 7.246, 13.68], [1.986, 0.268, 18.007], [9.421, 9.796, 15.214], [2.509, 4.219, 13.044], [8.674, 5.96, 14.48], [5.63, 7.292, 19.404], [7.554, 1.821, 14.14], [1.777, 9.265, 16.295], [3.331, 7.053, 14.942], [8.688, 7.062, 16.308], [1.925, 5.93, 14.216], [5.881, 2.302, 19.014], [5.682, 3.621, 16.757], [5.873, 10.118, 10.521], [9.368, 0.659, 13.864], [2.948, 1.855, 13.419], [3.662, 8.675, 15.958]]}, "structure_after_r2SCAN": {"cell_angstrom": [10.5, 10.5, 29.0], "elements": "O O O O O O Si Si Si O O O Si O Si Si Si Si O O O O O Si O O O Si O O Si O O O Si O O O Si O O Si O O O O O Si Si O Si O O O O O Si O O Si O Si O Si Si Si O O Si O O O O Hf Hf O Hf Hf O O Hf O O O Hf O O O O O O O Hf O Hf O O O O O Hf Hf O O O Hf Hf Hf O Hf O Hf O O O Hf O Hf O O O O O Hf O O O O O Hf O O Hf O Hf O O O Hf O O Hf Hf O O O O Zr O O Zr O O Zr O O O O O Zr O Ca O Zr Ca Zr", "tags": "1100110000001101000110000111010110110110110000010000101110000101010101111222211212222121212221212122212221121111211212122121111222121111111122121111111111111111111111", "positions_angstrom": [[9.819, 5.548, 12.718], [3.56, 5.335, 10.561], [2.245, 6.961, 5.944], [9.739, 0.756, 5.157], [1.575, 1.1, 11.084], [5.147, 1.211, 12.58], [4.377, 3.445, 6.725], [8.325, 4.834, 6.506], [2.793, 5.748, 6.872], [3.972, 4.904, 6.093], [1.731, 2.239, 8.795], [9.006, 8.667, 5.485], [6.241, 8.586, 13.528], [5.808, 9.165, 15.012], [6.05, 4.673, 8.733], [6.351, 0.544, 11.77], [5.438, 9.182, 6.561], [8.047, 7.608, 6.282], [8.058, 1.578, 6.928], [3.185, 2.922, 10.978], [3.906, 7.921, 10.333], [2.16, 9.079, 7.694], [0.265, 2.458, 6.734], [9.608, 6.411, 8.516], [4.755, 3.789, 8.285], [6.925, 3.772, 9.729], [2.532, 6.932, 12.351], [1.056, 10.078, 11.305], [3.973, 8.956, 5.886], [9.157, 3.577, 11.094], [6.451, 1.424, 6.806], [7.506, 1.576, 11.246], [7.272, 4.722, 14.703], [10.213, 9.863, 7.364], [10.004, 4.971, 11.224], [1.041, 4.601, 10.864], [1.187, 9.284, 5.287], [5.652, 6.113, 9.326], [6.778, 3.454, 13.846], [9.506, 5.06, 7.618], [9.472, 6.02, 10.079], [2.562, 4.405, 11.393], [5.422, 9.258, 8.204], [1.712, 4.614, 7.344], [3.032, 2.526, 6.611], [6.487, 8.022, 6.155], [5.645, 2.652, 6.094], [4.094, 6.501, 9.603], [9.346, 2.083, 6.068], [3.34, 6.514, 8.185], [2.411, 8.58, 6.158], [6.914, 4.845, 7.352], [4.848, 8.399, 12.694], [8.411, 7.38, 7.891], [0.634, 9.445, 9.862], [10.332, 10.255, 12.338], [2.619, 1.732, 10.029], [0.404, 7.352, 8.288], [8.251, 6.157, 5.568], [1.647, 2.975, 7.366], [6.047, 0.08, 6.002], [3.438, 8.154, 11.881], [5.942, 1.275, 8.338], [7.589, 3.198, 11.059], [10.173, 9.781, 5.743], [5.194, 0.074, 9.132], [8.738, 3.546, 5.584], [3.72, 0.658, 9.517], [0.667, 8.96, 8.308], [6.79, 3.876, 12.285], [2.422, 9.43, 11.938], [6.977, 10.014, 12.937], [0.339, 7.302, 14.517], [2.19, 4.958, 22.115], [9.187, 4.952, 22.121], [0.438, 0.817, 21.824], [0.443, 7.542, 23.217], [7.401, 8.743, 19.53], [5.683, 10.14, 20.024], [7.441, 6.067, 21.837], [5.716, 0.819, 14.658], [7.441, 0.818, 21.83], [5.692, 6.398, 23.648], [0.422, 3.539, 21.633], [3.939, 2.289, 23.216], [9.26, 4.872, 19.99], [2.188, 1.149, 23.634], [7.469, 10.287, 18.147], [5.687, 3.586, 23.601], [10.624, 9.8, 17.853], [2.198, 8.842, 23.58], [3.957, 8.791, 21.628], [0.434, 2.29, 23.216], [3.528, 7.439, 17.492], [3.948, 7.544, 23.216], [1.963, 2.099, 16.555], [9.194, 8.839, 23.594], [3.666, 1.693, 18.797], [2.194, 6.402, 23.64], [2.182, 3.588, 23.583], [5.693, 10.204, 22.112], [0.459, 8.468, 19.442], [9.19, 1.144, 23.641], [3.942, 0.818, 21.822], [5.698, 8.84, 23.591], [7.442, 3.931, 19.534], [5.553, 0.77, 18.322], [5.693, 4.953, 22.124], [2.147, 9.779, 19.714], [0.261, 3.423, 19.59], [2.186, 4.387, 19.851], [4.096, 3.552, 19.486], [5.684, 1.144, 23.639], [9.277, 9.95, 20.035], [2.173, 7.186, 19.621], [7.437, 2.29, 23.223], [4.093, 9.89, 17.756], [9.189, 10.203, 22.114], [0.726, 1.601, 18.958], [9.196, 6.396, 23.645], [3.947, 3.539, 21.635], [3.847, 0.374, 14.88], [3.945, 6.066, 21.832], [10.541, 8.615, 16.019], [5.997, 1.427, 16.494], [5.662, 4.776, 20.088], [0.404, 4.537, 17.93], [9.18, 3.587, 23.599], [7.435, 3.537, 21.638], [2.191, 10.208, 22.108], [0.604, 7.216, 17.59], [0.439, 6.064, 21.831], [3.872, 8.396, 19.337], [3.951, 4.605, 17.831], [9.266, 0.819, 18.311], [8.846, 2.404, 19.464], [5.334, 2.998, 14.463], [7.6, 4.896, 17.799], [2.307, 5.814, 17.839], [9.673, 4.955, 15.741], [0.437, 8.789, 21.631], [7.445, 7.544, 23.223], [9.311, 5.958, 17.608], [7.447, 8.788, 21.633], [9.553, 2.052, 16.752], [1.936, 5.07, 15.899], [0.369, 2.248, 14.151], [0.423, 3.26, 15.976], [8.989, 7.517, 19.071], [7.311, 7.419, 13.571], [2.132, 0.597, 17.808], [9.52, 10.086, 15.133], [2.557, 4.355, 13.018], [8.784, 6.203, 14.389], [5.758, 7.693, 19.279], [7.666, 2.041, 14.015], [1.899, 9.538, 16.147], [3.377, 7.285, 14.831], [8.806, 7.355, 16.186], [1.978, 6.133, 14.127], [6.011, 2.66, 18.833], [5.828, 3.929, 16.577], [5.928, 10.173, 10.501], [9.482, 0.919, 13.76], [3.026, 2.051, 13.45], [3.77, 8.878, 15.866]]}, "run_times": ["melt and quench of 2 cells with the learned potential PET-MAD, 64 runs (166 atoms): 1,982 to 6,646 s each on 4 vCPUs (AMD EPYC, Intel Xeon).", "r²SCAN relaxation, 126 runs (166 atoms): 110 to 870 s each on 16 vCPUs (AMD EPYC, Intel Xeon).", "HSE06 single point, 4 runs (166 atoms): 451 to 991 s each on 16 vCPUs (AMD EPYC, Intel Xeon)."]}